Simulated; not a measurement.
{"formula": "CdGeAsP", "space_group": "Cc", "property": "lattice thermal conductivity", "of": {"temperature_K": 300}, "method": {"name": "the phonons' Boltzmann equation with three-phonon, four-phonon and isotope scattering, and wave-like tunnelling between branches, on forces from r²SCAN", "program": "The DFT code, phono3py 4.13 and FourPhonon 1.3, with our own scripts for the force constants", "known_error": "In our test of r²SCAN near 300 K on 44 crystals that are bonded in three dimensions, it lay typically 13% above single crystals' measured values and 50% above polycrystals', and one in ten was off by a factor of 2."}, "notes": ["As and P are ordered here on sites with like surroundings, over which a real sample may mix them at random. The conductivity is the ordered model's. Scattering by disorder is left out, so the disordered alloy's may be several times lower, above all where it mixes unlike masses.", "The conductivity is a mean over directions, for the perfect lattice as it is at 0 K, whether or not that survives to this temperature.", "The force constants were fitted to the forces in 178 randomly displaced supercells, with Born charges found by perturbation theory with r²SCAN.", "The strongest bonds set the cubic forces' share, which says little of a loosely held atom.", "The carriers' medians are weighted by the heat that each mode carries, and that of the free path needn't be the product of the other two. These medians follow whichever modes still carry the heat, so more scattering can raise them.", "Branches are counted from the lowest at each wavevector.", "The phonons' mesh has 1,458 wavevectors, and a listed mode's share of the heat is that of all its equivalent wavevectors together. The modes nearest Γ also stand for the longer waves that the mesh misses, so their shares, and those of the lowest frequencies, depend on the mesh.", "Tunnelling between branches is in the conductivity, and is left out of the shares of the heat and of the medians.", "The grains' walls are taken to scatter every phonon. The values by axis within one grain include tunnelling.", "Wavevectors q are in the reciprocal axes of the conventional cell. After ≡ comes the shortest equivalent one."], "values": {"conductivity_W_per_m_K": 8.5, "conductivity_by_axis_W_per_m_K": {"a": 8.6, "b": 8.0, "c": 8.4}, "principal_conductivities_W_per_m_K": [8.0, 8.3, 9.1], "isotopically_pure_conductivity_W_per_m_K": 8.6, "conductivity_in_100_nm_grains_W_per_m_K": 3.2, "conductivity_by_axis_within_one_100_nm_grain_W_per_m_K": {"a": 3.4, "b": 3.1, "c": 3.1}, "frequency_below_which_heat_is_carried_in_100_nm_grains_cm-1": {"50%": 53, "90%": 129}, "percent_of_heat_by_the_lowest_three_branches_in_100_nm_grains": 55, "lattice_thermal_diffusivity_mm2_per_s": 5.3, "isochoric_heat_capacity_MJ_per_m3_K": 1.6, "heat_carriers": {"median_free_path_nm": 240, "median_speed_km_per_s": 2.4, "median_lifetime_ps": 88, "percent_of_heat_capacity_that_carries_half_the_heat": 0.3}, "frequency_below_which_heat_is_carried_cm-1": {"50%": 33, "90%": 85}, "percent_of_heat_by_frequency_cm-1": {"0 to 20": 23, "20 to 40": 43, "40 to 60": 15, "60 to 80": 8, "80 to 100": 3, "100 to 120": 2, "120 to 140": 2, "over 140": 3}, "percent_of_heat_by_branch": {"1": 30, "2": 27, "3": 23, "4": 2, "5": 5, "6": 2, "7 to 24": 10}, "modes_that_carry_the_most_heat": [{"branch": 3, "at": "q = (1/9, 1/9, 0)", "equivalent_wavevectors": 4, "frequency_cm-1": 33, "speed_km_per_s": 4.5, "lifetime_ps": 140, "percent_of_heat": 3.2}, {"branch": 3, "at": "q = (1/9, 1/9, −1/9)", "equivalent_wavevectors": 4, "frequency_cm-1": 34, "speed_km_per_s": 4.4, "lifetime_ps": 140, "percent_of_heat": 3.1}, {"branch": 2, "at": "q = (1/9, 0, 0)", "equivalent_wavevectors": 2, "frequency_cm-1": 14, "speed_km_per_s": 2.5, "lifetime_ps": 660, "percent_of_heat": 2.8}, {"branch": 3, "at": "q = (1/9, 0, 0)", "equivalent_wavevectors": 2, "frequency_cm-1": 28, "speed_km_per_s": 4.9, "lifetime_ps": 160, "percent_of_heat": 2.7}, {"branch": 1, "at": "q = (1/9, 1/9, −1/9)", "equivalent_wavevectors": 4, "frequency_cm-1": 16, "speed_km_per_s": 2.8, "lifetime_ps": 300, "percent_of_heat": 2.6}, {"branch": 1, "at": "q = (1/9, 1/9, 0)", "equivalent_wavevectors": 4, "frequency_cm-1": 16, "speed_km_per_s": 2.7, "lifetime_ps": 310, "percent_of_heat": 2.5}, {"branch": 3, "at": "q = (0, 1/9, 0)", "equivalent_wavevectors": 2, "frequency_cm-1": 21, "speed_km_per_s": 4.7, "lifetime_ps": 210, "percent_of_heat": 2.5}, {"branch": 3, "at": "q = (0, 0, 1/9)", "equivalent_wavevectors": 2, "frequency_cm-1": 28, "speed_km_per_s": 4.0, "lifetime_ps": 210, "percent_of_heat": 2.3}], "heat_capacity_weighted_anharmonic_linewidth_percent_of_frequency": 0.99, "cubic_forces_at_classical_thermal_displacements_percent_of_harmonic": 17, "four_phonon_percent_of_heat_carrying_phonons_scattering": 11, "tunnelling_percent_of_conductivity": 1}, "structure": {"cell": {"a": 8.302, "b": 8.304, "c": 6.871, "beta": 126.49}, "sites": [["Cd", "4a", 0, 0.1343, 0], ["Ge", "4a", 0.0128, 0.3795, 0.5005], ["As", "4a", 0.1481, 0.1378, 0.7493], ["P", "4a", 0.1182, 0.3931, 0.2513]], "relaxed_in": "r²SCAN", "starting_structure": "a calculated one from the Open Quantum Materials Database"}, "ground_state": {"method": "r²SCAN", "program": "dft", "energy_above_hull_meV_per_atom": 3, "magnetic_order": "none"}, "notes_on_the_results": {"notes": ["The direction of the lowest principal value lies along b.", "The conductivity would be 13% higher without four-phonon scattering, and 1% lower in the relaxation-time approximation.", "Our own correction for the longest sound waves, which phono3py's mesh samples poorly, gives 17% of the conductivity.", "By the fitted force constants, the lowest optical mode at Γ is 54 cm⁻¹, moving the atoms mostly along a, with 69% of its kinetic energy on Cd and 20% on As; and the lowest mode of the waves that double the cell, at the zone-boundary point q = (1, 0, 0) ≡ (0, 1, 0), is 45 cm⁻¹, with 68% of its kinetic energy on Cd and 27% on As. A mode can be low because its atoms are heavy, so these shares needn't show which atom is held most loosely.", "A separate calculation of its harmonic spectrum, by frozen waves, found no imaginary mode at its own wavevectors.", "The remaining notes are on the crystal's structure and ground state.", "At its size, the gap in r²SCAN is typically 20 to 40% too narrow, by our tests, and can be under half the real one."]}, "run_times": {"this_property": ["Drawing of randomly displaced supercells: 2 s on 4 vCPUs (AMD EPYC).", "r²SCAN single point, 84 runs: from 7 s (32 atoms, 12 k-points) to 28 s (40 atoms, 16 k-points) on 16 vCPUs (AMD EPYC), summing to 17 min.", "r²SCAN single point, 98 runs: from 11 s (24 atoms, 9 k-points) to 38 s (40 atoms, 6 k-points) on 4 vCPUs (AMD EPYC), summing to 36 min.", "r²SCAN DFPT permittivity and Born charges with their ground state (8 atoms, 200 k-points, further k-points of its own for the field's response): 3.7 min on 16 vCPUs (AMD EPYC).", "phono3py and FourPhonon, phonon Boltzmann transport with three-phonon scattering and randomly sampled four-phonon processes, after a fit of force constants to given forces (8 atoms, 1,458 three-phonon q-points): 4.8 min on 16 vCPUs (AMD EPYC).", "Together these used 9.3 vCPU-hours."]}}